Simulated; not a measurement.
{"formula": "FePS3", "space_group": "P-1", "property": "magnetic ordering temperature, exchange couplings and magnons", "method": {"name": "r²SCAN linear response, with a classical Monte Carlo", "program": "The DFT code and UppASD 6.0.2", "known_error": "On insulators it came within a fifth of the measured ordering temperature for 10 of 16 in our first test, but within a quarter for only 3 of 11 in a second, where it gave 0.5 to 5 times the measured one."}, "notes": ["These values belong to the calculated collinear order, which may well not be the real one, and another order would have others.", "The spins are turned slightly, with all the electrons free to relax, and the energy is mapped on E = −Σ J e·e over pairs of unit vectors, so a positive J favours parallel spins.", "The response is on a k-mesh of 84 points, with 212 empty bands and a smearing of 0.05 eV.", "The Curie–Weiss temperature is much rougher than an ordering temperature, and can have the wrong sign where couplings compete.", "A coupling's neighbours are the number of such pairs that an atom of its first site has, on average.", "With the same couplings, quantum spins S would have mean-field and Curie–Weiss temperatures (S + 1)/S times as large as these classical ones.", "For Cr, Mn, Fe and Ni, r²SCAN's couplings are about 1.1 to 1.7 times too strong (judging by Alaei et al., arXiv:2504.15764). Classical spins order too low, which partly hides that in the temperature.", "The remaining notes are on the crystal's structure and ground state.", "r²SCAN's large moments can open a gap in a chalcogenide or pnictide of Fe, Co or Ni that is really a metal, as FeSe is, though a real gap may also be over twice as wide.", "r²SCAN+rVV10 can choose the wrong magnetic order, or give one to a crystal that really has none."], "caution": "Some of these results are doubtful; see the notes after them.", "values": {"mean_field_temperature_K": 941, "curie_weiss_temperature_K": 670, "model_keeps_the_order": true, "magnon_bandwidth_meV": 232, "fastest_magnon_speed_km_per_s": 14, "mean_spins_with_what_they_induce_μB": {"Fe": 3.93}, "chief_couplings": [{"pair": "Fe–Fe", "distance_Å": 2.74, "neighbours": 1, "spins": "parallel", "J_meV": 207.9}, {"pair": "Fe–Fe", "distance_Å": 3.74, "neighbours": 1, "spins": "parallel", "J_meV": 3.3}, {"pair": "Fe–Fe", "distance_Å": 3.79, "neighbours": 1, "spins": "opposed", "J_meV": 0.6}, {"pair": "Fe–Fe", "distance_Å": 6.58, "neighbours": 2, "spins": "opposed", "J_meV": -9.8}, {"pair": "Fe–Fe", "distance_Å": 6.58, "neighbours": 1, "spins": "parallel", "J_meV": -0.2}, {"pair": "Fe–Fe", "distance_Å": 7.32, "neighbours": 1, "spins": "opposed", "J_meV": -9.6}]}, "measured": ["Measured on FePS3 (C2/m): Curie-Weiss temperature 104 K."], "structure": {"cell": {"a": 5.841, "b": 5.86, "c": 6.719, "alpha": 72.43, "beta": 82.34, "gamma": 61.43}, "sites": [["Fe", "2i", 0.1376, 0.1348, 0.4997], ["P", "2i", 0.4894, 0.4521, 0.6705], ["S", "2i", 0.1532, 0.4265, 0.7379], ["S", "2i", 0.1791, 0.9086, 0.2397], ["S", "2i", 0.4939, 0.7641, 0.7386]], "relaxed_in": "r²SCAN+rVV10", "starting_structure": "a measured one from the Crystallography Open Database"}, "ground_state": {"method": "r²SCAN+rVV10", "program": "dft", "energy_above_hull_meV_per_atom": 9, "magnetic_order": "antiferromagnetic"}, "notes_on_the_results": {"notes": ["In this calculation it is an insulator.", "All of one atom's couplings add up to: Fe +243 meV. In such a sum each counts as positive where it favours this order. The model fades them out between 7 and 14 Å, and each sum is of the faded ones, though the chief couplings are given whole. In the model, parallel spins lie 35 meV per spin above this order, with the structure held.", "In the model this order is stable against every small turn, so no spiral, canting or other order lies lower.", "In one direction its order has next to no stiffness, since its layers or chains are hardly coupled or since couplings cancel, and a lone layer or chain of such spins never quite orders. So the Monte Carlo's figure is only an estimate: the temperature at which the order spreads across the finite sample that was simulated, or across one of its layers. Whether and where the real crystal orders would depend on its anisotropy and on quantum fluctuations, which are left out.", "The magnons are from linear spin-wave theory without anisotropy. The long waves' speed in the slowest direction couldn't be settled.", "The remaining notes are on the crystal's structure and ground state.", "The crystal's relaxation began in space group C2/m with 10 atoms in the primitive cell, and didn't keep that symmetry."]}, "run_times": {"this_property": ["r²SCAN single point (20 atoms, 48 k-points, spin-polarised, light settings): 14 s on 16 vCPUs (Intel Xeon).", "r²SCAN single point with exchange couplings (20 atoms, 84 k-points, spin-polarised): 7.5 min on 16 vCPUs (AMD EPYC).", "UppASD, classical Heisenberg Monte Carlo temperature scan with the model's ground state and spin waves (4 spins and 238 couplings per cell, supercells of some thousands of spins): 16 s on 16 vCPUs (Intel Xeon).", "Together these used 2.1 vCPU-hours."]}}